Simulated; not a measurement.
{"material": "amorphous Sc₀.₈Ti₀.₂O₀.₉₇N₀.₄₂ on SiGe", "family": "amorphous insulators on silicon, germanium and other cubic channels", "design": {"channel": "SiGe", "host": "Sc", "guest": "Ti", "share": 0.2, "nitrogen": 0.3}, "what": "one periodic stack of amorphous Sc₀.₈Ti₀.₂O₀.₉₇N₀.₄₂ and SiGe(001), with two interfaces", "formula": "Sc43Ti11Ge44N27O62Si44", "method": "A stack is periodic, with two abrupt interfaces on SiGe(001), and has no native oxide, interlayer, hydrogen or fixed charge. The insulator has just enough extra anions to take the electrons of the faces' cut bonds. The channel is an unstrained, ordered cell of eight atoms, and not a random alloy. The insulator was melted and quenched between the faces by the learned potential PET-MAD, with every mass set to 25 u, under restraints that keep the channel whole, its back bonds free of anions, the anions apart and the film unpolarised. Then r²SCAN relaxed it for up to about eight steps at one k-point, with the channel's inner planes held, and lined up the two sides by the potentials at their atoms. The insulator's edges are medians over 6 cells of the glass alone, which PET-MAD quenched and r²SCAN relaxed. They are from PBE0 with 1/ε∞ of exact exchange, in one snapshot of PET-MAD's zero-point and 300 K vibrations. The channel's edges are HSE06's at r²SCAN's lattice, with the valence edge raised as spin–orbit coupling raises r²SCAN's. The code is our DFT code, but for the channel's lattice and spin–orbit shift and the glass's ε∞, which are VASP's.", "check_against_measurements": {"summary": "This method failed its check, against internal photoemission from one group on 12 channels and photoemission from seven groups on silicon. Between channels, a change in the insulator's conduction edge over the channel's valence edge was 0.68 eV off (root mean square), where 0.5 was allowed and predicting no change gives 0.70. A change of insulator was 0.69 eV off for electrons, against 0.64, and 0.87 for holes, against 0.92. Without silica, both were about twice as far off as predicting no change. Against internal photoemission, the conduction edges of insulators other than silica lay 0.5 eV too low on silicon, on average, and 0.5 eV too high on germanium. Barriers for holes were 0.7 eV too high on average, and Al₂O₃'s and HfO₂'s on silicon 0.9 to 2.3 eV too high. Nine of the alloy channels weren't compared, SiGe among them. The channel's gap, which the barrier for electrons subtracts, is unchecked, as are the density, the permittivity and the bonds.", "properties": {}}, "caveats": ["The potential feels no long-range field, and it sets where the ions near the interface end up, and so the interface's dipole. Melting eight pairs again in r²SCAN moved their mean barriers by up to 0.7 eV, and the standard errors leave that out.", "A stack has a gap if r²SCAN gives it over 0.3 eV at its one k-point. The others are averaged in, and the mean is unsound if they are the majority.", "By our own rule, a cell is partly crystallised if its cations' strongest Bragg peak is over half a perfect crystal's. Glassy ones have 0.15 to 0.4 of it, and some lie between.", "The hybrid's gaps of these glasses can miss those of real films by about 2 eV either way. Silica's is 9.9 eV against a measured 8.9 (Afanas'ev and Stesmans, 2000)."], "this_stack": {"electron_barrier_ev": 0.664, "hole_barrier_ev": 2.3, "r2scan_gap_at_one_k_point_ev": 0.893}, "mean_of_all_stacks": {"electron_barrier_ev": 1.303, "hole_barrier_ev": 1.661, "percent_with_a_gap": 90.0}, "partly_crystallised": false, "strongest_bragg_peak_of_the_cations": 0.235, "mean_atom_of_the_channel_faces": {"bonds_to_insulator_anions": 2.0, "bonds_to_insulator_cations": 0.062, "bonds_along_the_face": 0.125, "share_with_under_four_bonds": 0.0}, "largest_force_left_ev_angstrom": 0.264, "quench_ps": 13.8, "structure_from_learned_potential": {"lattice_angstrom": [[11.106, 0.0, 0.0], [0.0, 11.106, 0.0], [0.0, 0.0, 31.649]], "sites_fractional": [["Si", 0.0396, 0.0307, 0.4606], ["Ge", 0.1838, 0.2173, 0.4428], ["Si", 0.0301, 0.5224, 0.445], ["Ge", 0.2341, 0.7164, 0.4298], ["Si", 0.5206, 0.0345, 0.4398], ["Ge", 0.7359, 0.2419, 0.436], ["Si", 0.5177, 0.5441, 0.4623], ["Ge", 0.7437, 0.7066, 0.4353], ["Si", 0.1136, 0.3739, 0.3961], ["Ge", 0.3709, 0.1361, 0.3978], ["Si", 0.1089, 0.8799, 0.3992], ["Ge", 0.3998, 0.605, 0.396], ["Si", 0.62, 0.3814, 0.393], ["Ge", 0.8908, 0.1167, 0.3973], ["Si", 0.6195, 0.8707, 0.3997], ["Ge", 0.8955, 0.6171, 0.3921], ["Si", 0.9991, 0.2496, 0.3506], ["Ge", 0.2449, 0.999, 0.3543], ["Si", 0.0055, 0.7554, 0.3504], ["Ge", 0.2494, 0.4948, 0.3526], ["Si", 0.5008, 0.2521, 0.351], ["Ge", 0.7476, 0.9977, 0.3538], ["Si", 0.5036, 0.7492, 0.3524], ["Ge", 0.752, 0.4991, 0.3505], ["Si", 0.1223, 0.125, 0.3071], ["Ge", 0.3778, 0.375, 0.3071], ["Si", 0.1223, 0.625, 0.3071], ["Ge", 0.3778, 0.875, 0.3071], ["Si", 0.6223, 0.125, 0.3071], ["Ge", 0.8778, 0.375, 0.3071], ["Si", 0.6223, 0.625, 0.3071], ["Ge", 0.8778, 0.875, 0.3071], ["Si", 0.0027, 0.0, 0.2632], ["Ge", 0.2472, 0.25, 0.2632], ["Si", 0.0027, 0.5, 0.2632], ["Ge", 0.2472, 0.75, 0.2632], ["Si", 0.5027, 0.0, 0.2632], ["Ge", 0.7472, 0.25, 0.2632], ["Si", 0.5027, 0.5, 0.2632], ["Ge", 0.7472, 0.75, 0.2632], ["Si", 0.1223, 0.375, 0.2193], ["Ge", 0.3778, 0.125, 0.2193], ["Si", 0.1223, 0.875, 0.2193], ["Ge", 0.3778, 0.625, 0.2193], ["Si", 0.6223, 0.375, 0.2193], ["Ge", 0.8778, 0.125, 0.2193], ["Si", 0.6223, 0.875, 0.2193], ["Ge", 0.8778, 0.625, 0.2193], ["Si", 0.0027, 0.25, 0.1755], ["Ge", 0.2472, 0.0, 0.1755], ["Si", 0.0027, 0.75, 0.1755], ["Ge", 0.2472, 0.5, 0.1755], ["Si", 0.5027, 0.25, 0.1755], ["Ge", 0.7472, 0.0, 0.1755], ["Si", 0.5027, 0.75, 0.1755], ["Ge", 0.7472, 0.5, 0.1755], ["Si", 0.1223, 0.125, 0.1316], ["Ge", 0.3778, 0.375, 0.1316], ["Si", 0.1223, 0.625, 0.1316], ["Ge", 0.3778, 0.875, 0.1316], ["Si", 0.6223, 0.125, 0.1316], ["Ge", 0.8778, 0.375, 0.1316], ["Si", 0.6223, 0.625, 0.1316], ["Ge", 0.8778, 0.875, 0.1316], ["Si", 0.0035, 0.0016, 0.0856], ["Ge", 0.2516, 0.2457, 0.0854], ["Si", 0.0117, 0.4919, 0.0899], ["Ge", 0.2567, 0.7432, 0.0852], ["Si", 0.5049, 0.0007, 0.0872], ["Ge", 0.7514, 0.245, 0.0883], ["Si", 0.5058, 0.4969, 0.0842], ["Ge", 0.7474, 0.7488, 0.0879], ["Si", 0.1291, 0.3749, 0.0419], ["Ge", 0.3924, 0.1309, 0.0404], ["Si", 0.125, 0.8706, 0.0435], ["Ge", 0.3992, 0.6305, 0.0358], ["Si", 0.6227, 0.3558, 0.0425], ["Ge", 0.8866, 0.1371, 0.041], ["Si", 0.627, 0.8771, 0.0438], ["Ge", 0.886, 0.6187, 0.051], ["Si", 0.9862, 0.2854, 0.9954], ["Ge", 0.2758, 0.9782, 0.0023], ["Si", 0.0232, 0.7196, 0.0051], ["Ge", 0.2423, 0.5157, 0.9968], ["Si", 0.5396, 0.2178, 0.9905], ["Ge", 0.7393, 0.0197, 0.0012], ["Si", 0.5034, 0.7896, 0.9901], ["Ge", 0.7646, 0.4826, 0.0068], ["Sc", 0.3355, 0.9778, 0.8911], ["O", 0.7468, 0.632, 0.5529], ["O", 0.6656, 0.9142, 0.5112], ["Ti", 0.7429, 0.0683, 0.5114], ["O", 0.149, 0.3906, 0.611], ["N", 0.4933, 0.5389, 0.7132], ["O", 0.8572, 0.7436, 0.7944], ["Ti", 0.7831, 0.5887, 0.6082], ["Sc", 0.2383, 0.2815, 0.5634], ["Ti", 0.8789, 0.8395, 0.9162], ["O", 0.4028, 0.8546, 0.7599], ["Sc", 0.4076, 0.126, 0.7333], ["O", 0.8448, 0.23, 0.6462], ["Sc", 0.2644, 0.7694, 0.7964], ["N", 0.3838, 0.2964, 0.7132], ["N", 0.7335, 0.5627, 0.958], ["O", 0.5276, 0.5387, 0.885], ["Sc", 0.1693, 0.7883, 0.518], ["Sc", 0.7234, 0.0907, 0.7457], ["Sc", 0.4753, 0.1666, 0.5961], ["Sc", 0.3479, 0.4613, 0.7492], ["O", 0.4901, 0.3023, 0.9532], ["O", 0.0343, 0.211, 0.9554], ["N", 0.919, 0.0801, 0.492], ["Sc", 0.0194, 0.8362, 0.7538], ["Sc", 0.0048, 0.0202, 0.5551], ["N", 0.9421, 0.7139, 0.712], ["O", 0.1671, 0.9404, 0.7863], ["O", 0.6928, 0.7162, 0.7205], ["O", 0.4675, 0.3966, 0.7959], ["N", 0.1801, 0.295, 0.497], ["Sc", 0.6352, 0.9437, 0.5812], ["Sc", 0.0636, 0.787, 0.6145], ["Sc", 0.5425, 0.5986, 0.5602], ["Ti", 0.5263, 0.9411, 0.6674], ["Sc", 0.2035, 0.0596, 0.6348], ["N", 0.9295, 0.7446, 0.9644], ["N", 0.7444, 0.8685, 0.8741], ["O", 0.3605, 0.4704, 0.65], ["Ti", 0.0622, 0.6017, 0.7017], ["O", 0.6686, 0.9725, 0.7913], ["O", 0.9485, 0.4612, 0.4833], ["N", 0.9013, 0.2075, 0.7346], ["Sc", 0.9894, 0.3158, 0.6173], ["Sc", 0.8206, 0.5996, 0.75], ["N", 0.9277, 0.4595, 0.7047], ["Sc", 0.9489, 0.0729, 0.6747], ["Sc", 0.2424, 0.3279, 0.6686], ["Sc", 0.8273, 0.8009, 0.5344], ["O", 0.3191, 0.2185, 0.6239], ["O", 0.3249, 0.0265, 0.6912], ["O", 0.0198, 0.9807, 0.6234], ["N", 0.4471, 0.7797, 0.6771], ["Sc", 0.7692, 0.4853, 0.5038], ["O", 0.1966, 0.7093, 0.5761], ["Sc", 0.3656, 0.8169, 0.5999], ["Sc", 0.9616, 0.2698, 0.5014], ["O", 0.3484, 0.8512, 0.8479], ["Sc", 0.0344, 0.3781, 0.7571], ["N", 0.1408, 0.245, 0.7827], ["N", 0.9393, 0.9769, 0.8071], ["O", 0.6701, 0.3349, 0.7108], ["O", 0.8189, 0.9719, 0.5626], ["N", 0.8623, 0.6471, 0.8916], ["N", 0.7681, 0.2958, 0.4924], ["Ti", 0.8971, 0.587, 0.9435], ["Sc", 0.5624, 0.2727, 0.5086], ["Sc", 0.4158, 0.4069, 0.9122], ["O", 0.8194, 0.9741, 0.7076], ["N", 0.682, 0.5115, 0.7872], ["O", 0.6697, 0.8934, 0.6433], ["O", 0.4371, 0.9936, 0.4798], ["N", 0.6205, 0.1005, 0.9715], ["Sc", 0.046, 0.0964, 0.7655], ["O", 0.408, 0.6388, 0.6032], ["Sc", 0.7968, 0.8082, 0.6821], ["N", 0.6278, 0.1294, 0.4616], ["N", 0.4703, 0.9893, 0.6153], ["O", 0.325, 0.8876, 0.5438], ["Sc", 0.4666, 0.8215, 0.5051], ["O", 0.1714, 0.7317, 0.7357], ["Sc", 0.2868, 0.0467, 0.5169], ["O", 0.2437, 0.0178, 0.948], ["O", 0.3665, 0.6147, 0.7879], ["O", 0.1838, 0.096, 0.5708], ["Sc", 0.5218, 0.5663, 0.8225], ["Sc", 0.2449, 0.5488, 0.6034], ["Sc", 0.2841, 0.4626, 0.4917], ["O", 0.0949, 0.1997, 0.6601], ["O", 0.0949, 0.7557, 0.8266], ["O", 0.648, 0.2253, 0.7911], ["O", 0.3997, 0.2044, 0.5391], ["O", 0.8999, 0.3999, 0.9799], ["O", 0.1131, 0.6145, 0.9848], ["Sc", 0.2549, 0.1952, 0.8278], ["Sc", 0.4988, 0.9043, 0.8145], ["O", 0.6306, 0.4178, 0.5471], ["Sc", 0.5123, 0.369, 0.6762], ["O", 0.3034, 0.7901, 0.4732], ["O", 0.7979, 0.9567, 0.9518], ["O", 0.583, 0.286, 0.6253], ["O", 0.3848, 0.2792, 0.8663], ["Sc", 0.2781, 0.8571, 0.7031], ["N", 0.5703, 0.7932, 0.942], ["O", 0.5689, 0.7408, 0.8087], ["O", 0.54, 0.7904, 0.5654], ["O", 0.1732, 0.4626, 0.7227], ["O", 0.9624, 0.232, 0.5632], ["O", 0.8684, 0.7193, 0.6246], ["O", 0.3766, 0.8631, 0.9847], ["N", 0.1497, 0.6036, 0.466], ["O", 0.0633, 0.9819, 0.7142], ["O", 0.5107, 0.0314, 0.8731], ["O", 0.9668, 0.5185, 0.7909], ["Sc", 0.9558, 0.6437, 0.8343], ["O", 0.5685, 0.0617, 0.7101], ["O", 0.8508, 0.4401, 0.6012], ["O", 0.283, 0.4696, 0.9455], ["O", 0.3028, 0.4544, 0.5519], ["O", 0.0039, 0.8224, 0.5532], ["O", 0.4639, 0.4056, 0.4724], ["O", 0.8429, 0.7436, 0.4781], ["O", 0.4053, 0.1108, 0.799], ["Sc", 0.089, 0.0693, 0.9219], ["Ti", 0.6135, 0.3792, 0.7668], ["Sc", 0.5208, 0.1921, 0.8361], ["N", 0.6449, 0.1435, 0.5562], ["N", 0.0126, 0.9162, 0.8973], ["Sc", 0.524, 0.7106, 0.7445], ["Sc", 0.724, 0.2903, 0.5887], ["Ti", 0.835, 0.3196, 0.6981], ["Ti", 0.4775, 0.616, 0.6597], ["Ti", 0.0772, 0.9317, 0.8404], ["O", 0.113, 0.6263, 0.6485], ["N", 0.6692, 0.5626, 0.4554], ["O", 0.2229, 0.8681, 0.6399], ["N", 0.1265, 0.9681, 0.499], ["Sc", 0.6566, 0.656, 0.91], ["N", 0.4669, 0.629, 0.5024], ["Sc", 0.6338, 0.9573, 0.9188], ["O", 0.6284, 0.5784, 0.6306], ["N", 0.1843, 0.0635, 0.866], ["Ti", 0.7922, 0.888, 0.8183]]}, "structure_after_r2scan": {"lattice_angstrom": [[11.106, 0.0, 0.0], [0.0, 11.106, 0.0], [0.0, 0.0, 31.649]], "sites_fractional": [["Si", 0.0198, 0.0389, 0.4583], ["Ge", 0.1712, 0.2134, 0.4413], ["Si", 0.0119, 0.5224, 0.4417], ["Ge", 0.2202, 0.7158, 0.4313], ["Si", 0.5088, 0.0406, 0.4409], ["Ge", 0.7292, 0.2449, 0.4394], ["Si", 0.492, 0.5471, 0.4588], ["Ge", 0.7211, 0.6988, 0.429], ["Si", 0.1045, 0.3731, 0.3957], ["Ge", 0.3677, 0.1429, 0.397], ["Si", 0.107, 0.8839, 0.3998], ["Ge", 0.3818, 0.6105, 0.3954], ["Si", 0.6396, 0.4028, 0.3994], ["Ge", 0.8817, 0.1195, 0.3992], ["Si", 0.6067, 0.8741, 0.3999], ["Ge", 0.8916, 0.6267, 0.3901], ["Si", 0.9947, 0.2456, 0.3504], ["Ge", 0.2456, 0.0, 0.3538], ["Si", 0.0091, 0.7598, 0.3497], ["Ge", 0.2422, 0.4913, 0.3518], ["Si", 0.5039, 0.2667, 0.3544], ["Ge", 0.7448, 0.9958, 0.3542], ["Si", 0.4981, 0.7472, 0.3521], ["Ge", 0.7564, 0.503, 0.3484], ["Si", 0.1223, 0.125, 0.3071], ["Ge", 0.3778, 0.375, 0.3071], ["Si", 0.1223, 0.625, 0.3071], ["Ge", 0.3778, 0.875, 0.3071], ["Si", 0.6223, 0.125, 0.3071], ["Ge", 0.8778, 0.375, 0.3071], ["Si", 0.6223, 0.625, 0.3071], ["Ge", 0.8778, 0.875, 0.3071], ["Si", 0.0027, 0.0, 0.2632], ["Ge", 0.2472, 0.25, 0.2632], ["Si", 0.0027, 0.5, 0.2632], ["Ge", 0.2472, 0.75, 0.2632], ["Si", 0.5027, 0.0, 0.2632], ["Ge", 0.7472, 0.25, 0.2632], ["Si", 0.5027, 0.5, 0.2632], ["Ge", 0.7472, 0.75, 0.2632], ["Si", 0.1223, 0.375, 0.2193], ["Ge", 0.3778, 0.125, 0.2193], ["Si", 0.1223, 0.875, 0.2193], ["Ge", 0.3778, 0.625, 0.2193], ["Si", 0.6223, 0.375, 0.2193], ["Ge", 0.8778, 0.125, 0.2193], ["Si", 0.6223, 0.875, 0.2193], ["Ge", 0.8778, 0.625, 0.2193], ["Si", 0.0027, 0.25, 0.1755], ["Ge", 0.2472, 0.0, 0.1755], ["Si", 0.0027, 0.75, 0.1755], ["Ge", 0.2472, 0.5, 0.1755], ["Si", 0.5027, 0.25, 0.1755], ["Ge", 0.7472, 0.0, 0.1755], ["Si", 0.5027, 0.75, 0.1755], ["Ge", 0.7472, 0.5, 0.1755], ["Si", 0.1223, 0.125, 0.1316], ["Ge", 0.3778, 0.375, 0.1316], ["Si", 0.1223, 0.625, 0.1316], ["Ge", 0.3778, 0.875, 0.1316], ["Si", 0.6223, 0.125, 0.1316], ["Ge", 0.8778, 0.375, 0.1316], ["Si", 0.6223, 0.625, 0.1316], ["Ge", 0.8778, 0.875, 0.1316], ["Si", 0.0021, 0.0024, 0.0858], ["Ge", 0.2503, 0.2464, 0.0858], ["Si", 0.0093, 0.493, 0.09], ["Ge", 0.2554, 0.7438, 0.0858], ["Si", 0.5032, 0.0016, 0.0871], ["Ge", 0.7502, 0.2461, 0.0885], ["Si", 0.5035, 0.4979, 0.0842], ["Ge", 0.7459, 0.7499, 0.0885], ["Si", 0.1262, 0.3741, 0.0424], ["Ge", 0.3875, 0.1305, 0.0399], ["Si", 0.1212, 0.8685, 0.0438], ["Ge", 0.3935, 0.6306, 0.0354], ["Si", 0.6198, 0.3559, 0.0427], ["Ge", 0.8842, 0.1372, 0.0406], ["Si", 0.6243, 0.8761, 0.0438], ["Ge", 0.8821, 0.6188, 0.051], ["Si", 0.983, 0.2879, 0.9961], ["Ge", 0.2708, 0.9756, 0.0034], ["Si", 0.0192, 0.717, 0.0053], ["Ge", 0.2364, 0.5143, 0.9976], ["Si", 0.5357, 0.2171, 0.9909], ["Ge", 0.7341, 0.0202, 0.002], ["Si", 0.4968, 0.7895, 0.9913], ["Ge", 0.7609, 0.4828, 0.0079], ["Sc", 0.3194, 0.9695, 0.8944], ["O", 0.7319, 0.6426, 0.5569], ["O", 0.6574, 0.9196, 0.5085], ["Ti", 0.7284, 0.079, 0.5137], ["O", 0.1256, 0.4048, 0.615], ["N", 0.4665, 0.5517, 0.7118], ["O", 0.8351, 0.7465, 0.796], ["Ti", 0.766, 0.5995, 0.6114], ["Sc", 0.1984, 0.2866, 0.5643], ["Ti", 0.8716, 0.8383, 0.9182], ["O", 0.3792, 0.8616, 0.7595], ["Sc", 0.3883, 0.1353, 0.735], ["O", 0.823, 0.237, 0.6475], ["Sc", 0.2437, 0.7747, 0.7957], ["N", 0.364, 0.3052, 0.7133], ["N", 0.7271, 0.5583, 0.958], ["O", 0.5173, 0.5399, 0.8848], ["Sc", 0.1543, 0.8001, 0.5186], ["Sc", 0.706, 0.0926, 0.7495], ["Sc", 0.4494, 0.1799, 0.596], ["Sc", 0.3268, 0.4709, 0.7493], ["O", 0.4878, 0.3011, 0.953], ["O", 0.0288, 0.2185, 0.9546], ["N", 0.9022, 0.0903, 0.4945], ["Sc", 0.9957, 0.8419, 0.7556], ["Sc", 0.9883, 0.0248, 0.5539], ["N", 0.9197, 0.7189, 0.714], ["O", 0.1498, 0.9495, 0.7862], ["O", 0.6708, 0.7205, 0.7219], ["O", 0.447, 0.4073, 0.795], ["N", 0.1564, 0.286, 0.4964], ["Sc", 0.6177, 0.957, 0.5845], ["Sc", 0.0402, 0.7981, 0.6146], ["Sc", 0.5356, 0.6134, 0.561], ["Ti", 0.498, 0.9542, 0.6691], ["Sc", 0.1822, 0.0694, 0.635], ["N", 0.9253, 0.7419, 0.9644], ["N", 0.7331, 0.8609, 0.8765], ["O", 0.3401, 0.4811, 0.6484], ["Ti", 0.0431, 0.6114, 0.7025], ["O", 0.6489, 0.9797, 0.7962], ["O", 0.9264, 0.465, 0.48], ["N", 0.8833, 0.2131, 0.7359], ["Sc", 0.9674, 0.3283, 0.6203], ["Sc", 0.7977, 0.6039, 0.7512], ["N", 0.9047, 0.4629, 0.7049], ["Sc", 0.9292, 0.0796, 0.6757], ["Sc", 0.2198, 0.3392, 0.669], ["Sc", 0.7997, 0.8069, 0.5309], ["O", 0.2912, 0.2284, 0.6232], ["O", 0.3101, 0.0346, 0.6915], ["O", 0.996, 0.9886, 0.6236], ["N", 0.4217, 0.7906, 0.6757], ["Sc", 0.744, 0.501, 0.5005], ["O", 0.1734, 0.7225, 0.5769], ["Sc", 0.3461, 0.8286, 0.5998], ["Sc", 0.9467, 0.2797, 0.5024], ["O", 0.3265, 0.8509, 0.8481], ["Sc", 0.0152, 0.3813, 0.757], ["N", 0.1246, 0.2493, 0.7843], ["N", 0.9206, 0.9799, 0.8075], ["O", 0.6465, 0.3446, 0.7135], ["O", 0.7968, 0.9813, 0.5632], ["N", 0.8543, 0.6445, 0.8924], ["N", 0.7511, 0.3036, 0.4961], ["Ti", 0.8898, 0.5832, 0.9441], ["Sc", 0.5409, 0.2802, 0.5089], ["Sc", 0.41, 0.4065, 0.913], ["O", 0.8018, 0.9789, 0.7109], ["N", 0.6642, 0.5141, 0.7894], ["O", 0.6461, 0.907, 0.6463], ["O", 0.4215, 0.9985, 0.4799], ["N", 0.6145, 0.0981, 0.9719], ["Sc", 0.0303, 0.1006, 0.7664], ["O", 0.3882, 0.6484, 0.6003], ["Sc", 0.7731, 0.8161, 0.6843], ["N", 0.6145, 0.1355, 0.4633], ["N", 0.4479, 0.0025, 0.6165], ["O", 0.3075, 0.8969, 0.5432], ["Sc", 0.4573, 0.8299, 0.5051], ["O", 0.1492, 0.7373, 0.7355], ["Sc", 0.2686, 0.0576, 0.5165], ["O", 0.2259, 0.0163, 0.9501], ["O", 0.3476, 0.6227, 0.7871], ["O", 0.166, 0.0945, 0.571], ["Sc", 0.5041, 0.573, 0.8227], ["Sc", 0.2229, 0.5585, 0.6021], ["Sc", 0.2477, 0.4498, 0.4885], ["O", 0.0732, 0.2069, 0.6612], ["O", 0.0732, 0.7633, 0.8239], ["O", 0.6331, 0.2297, 0.7956], ["O", 0.3766, 0.2153, 0.5387], ["O", 0.8964, 0.4024, 0.9808], ["O", 0.1098, 0.6143, 0.9847], ["Sc", 0.2425, 0.1967, 0.829], ["Sc", 0.4757, 0.9084, 0.8144], ["O", 0.6101, 0.4297, 0.5462], ["Sc", 0.4909, 0.3816, 0.6773], ["O", 0.2934, 0.7754, 0.4773], ["O", 0.7934, 0.9561, 0.9523], ["O", 0.5563, 0.3009, 0.6254], ["O", 0.3766, 0.2783, 0.8668], ["Sc", 0.2505, 0.8685, 0.7029], ["N", 0.5669, 0.7869, 0.9438], ["O", 0.5485, 0.747, 0.8076], ["O", 0.5245, 0.8063, 0.5663], ["O", 0.1517, 0.4669, 0.722], ["O", 0.976, 0.2531, 0.5639], ["O", 0.8498, 0.7301, 0.6281], ["O", 0.3763, 0.871, 0.9807], ["N", 0.1311, 0.6002, 0.4637], ["O", 0.0461, 0.9867, 0.7143], ["O", 0.4928, 0.0223, 0.8758], ["O", 0.9495, 0.5227, 0.79], ["Sc", 0.9392, 0.6457, 0.8341], ["O", 0.5494, 0.0684, 0.7139], ["O", 0.8276, 0.4484, 0.6034], ["O", 0.2775, 0.4685, 0.9461], ["O", 0.2572, 0.4616, 0.5492], ["O", 0.977, 0.8292, 0.5509], ["O", 0.4325, 0.4163, 0.4743], ["O", 0.7857, 0.6945, 0.4811], ["O", 0.3917, 0.1117, 0.8005], ["Sc", 0.0757, 0.0717, 0.9232], ["Ti", 0.5956, 0.38, 0.7704], ["Sc", 0.5091, 0.1824, 0.8402], ["N", 0.623, 0.1536, 0.5578], ["N", 0.0025, 0.9163, 0.8971], ["Sc", 0.4985, 0.718, 0.7437], ["Sc", 0.6964, 0.3064, 0.5892], ["Ti", 0.8111, 0.324, 0.6997], ["Ti", 0.4526, 0.6267, 0.6582], ["Ti", 0.0615, 0.9367, 0.8409], ["O", 0.0904, 0.6406, 0.6494], ["N", 0.6372, 0.5229, 0.4389], ["O", 0.2004, 0.8799, 0.6399], ["N", 0.1084, 0.9755, 0.4975], ["Sc", 0.6501, 0.6526, 0.9102], ["N", 0.5023, 0.6452, 0.4991], ["Sc", 0.6231, 0.9524, 0.9213], ["O", 0.6082, 0.5911, 0.631], ["N", 0.1727, 0.0642, 0.8672], ["Ti", 0.7737, 0.8901, 0.8211]]}, "definitions": "The barrier for holes is the channel's valence edge less the insulator's, and that for electrons is the insulator's conduction edge less the channel's. By our own rule, the glass's valence edge passes over one filled level for every 20 anions, which in oxides usually puts it 0.2 to 0.7 eV under the highest, and with nitrogen can put it further. Its conduction edge passes over up to as many empty levels that are spread over fewer than ten atoms.", "run_times": ["r²SCAN and HSE06 on the channel's crystal in our DFT code (8 atoms): 40 s on 16 vCPUs (AMD EPYC).", "melt, quench and vibrations of the glass with PET-MAD, 6 runs (110 atoms): 1,039 to 2,743 s each on 4 vCPUs (AMD EPYC, Intel Xeon).", "r²SCAN relaxation of the glass in our DFT code, 6 runs (110 atoms): 439 to 828 s each on 16 vCPUs (Intel Xeon).", "levels of the glass in our DFT code, once with HSE06 and twice with dielectric-dependent PBE0, 6 runs (110 atoms): 447 to 686 s each on 16 vCPUs (AMD EPYC, Intel Xeon).", "melt and quench of the insulator on the channel with PET-MAD, 10 runs (231 atoms): 838 to 1,572 s each on 16 vCPUs (AMD EPYC, Intel Xeon).", "r²SCAN relaxation of the stack in our DFT code, 10 runs (231 atoms): 245 to 659 s each on 16 vCPUs (AMD EPYC, Intel Xeon)."]}